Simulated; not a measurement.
{"formula": "AgBSe2", "space_group": "P2_1", "property": "relaxed structure and formation energy", "method": {"name": "r²SCAN", "program": "dft", "known_error": "On compounds other than oxides and halides in our tests, it missed measured formation enthalpies by 0.06 eV per atom and volumes by 1.6% on average. Its competing phases and elements may have used any of our builds. Put on one zero, their energies agreed within 0.13 meV per atom in nine of ten, but about one magnetic run in fifty ended in another state."}, "notes": ["A learned potential took the relaxation's first steps, and DFT finished it. No distortion of lower symmetry was looked for, except any that an order of spins or orbitals brings, so the crystal may be unstable against one.", "The hull is built from a list of measured and predicted phases of these elements, in the same method. Most of those were relaxed by a learned potential and then loosely by DFT, which in a few left the potential's cell as it was.", "In our tests the cohesive energies of 22 transition metals missed by 0.4 eV per atom on average, and a compound carries its elements' errors in proportion.", "A label such as Se1 counts that element's sites, in the structure's order.", "The formation energy is relative to fcc Ag, α-rhombohedral B and trigonal Se.", "r²SCAN puts Cu's and Ag's filled d levels too high, so such a compound's gap is typically 0.6 to 1.1 eV too narrow, and can close."], "structure": {"cell": {"a": 4.465, "b": 5.933, "c": 6.9, "beta": 97.69}, "sites": [["Ag", "2a", 0.0804, 0, 0.4736], ["B", "2a", 0.1028, 0.5168, 0.1059], ["Se", "2a", 0.1504, 0.1806, 0.1015], ["Se", "2a", 0.3415, 0.6429, 0.3357]], "relaxed_in": "r²SCAN", "before_relaxation": {"source": "a calculated one from the Alexandria database", "space_group": "P2_1", "cell": {"a": 4.604, "b": 5.977, "c": 6.907, "beta": 97.75}, "sites": [["Ag", "2a", 0.0921, 0, 0.4794], ["B", "2a", 0.0986, 0.5137, 0.107], ["Se", "2a", 0.1483, 0.1781, 0.1014], ["Se", "2a", 0.3338, 0.6381, 0.3387]]}}, "values": {"formation_energy_eV_per_atom": -0.095, "energy_above_hull_meV_per_atom": 87, "cohesive_energy_eV_per_atom": 3.62, "band_gap_eV": 1.01, "gap_is_direct": false, "least_direct_gap_eV": 1.46, "density_g_per_cm3": 5.07, "volume_Å3_per_atom": 22.64, "magnetic_order": "none", "dimensions_of_bonding": 3, "is_polar": true, "nearest_neighbours_Å": {"B–Se": 1.94, "Ag–Se": 2.58}, "neighbours": {"Ag": "4 Se at 2.58 to 2.86 Å, 2 Ag at 3.09 Å and 1 B at 3.12 Å", "B": "3 Se (1 at 1.94, 1 at 1.96 and 1 at 2.01 Å) and 1 Ag at 3.12 Å", "Se1": "2 B at 1.96 and 2.01 Å (117° apart) and 1 Ag at 2.84 Å", "Se2": "1 B at 1.94 Å and 3 Ag (1 at 2.58, 1 at 2.66 and 1 at 2.86 Å)"}, "lowest_mixture_of_other_formulas": [{"formula": "Ag8BSe6", "space_group": "Pmn2_1", "share_of_atoms": 0.469, "formation_energy_eV_per_atom": -0.145, "structure_is_by_analogy": true}, {"formula": "BSe2", "space_group": "P2_1/c", "share_of_atoms": 0.281, "formation_energy_eV_per_atom": -0.194, "structure_is_from": "the Materials Project"}, {"formula": "BSe", "space_group": "C2/m", "share_of_atoms": 0.25, "formation_energy_eV_per_atom": -0.238, "structure_is_from": "our own calculations"}], "energy_above_that_mixture_meV_per_atom": 87}, "notes_on_the_results": {"notes": ["Through its 4 Se, Ag shares corners with 6 Ag (Ag–Se–Ag 72 to 119°) and 5 B. Through its 3 Se, B shares corners with 5 Ag and 2 B (B–Se–B 117°).", "Another structure of this formula, one built by analogy with a form of CuBSe₂, in space group I-42d, lies 34 meV per atom below the crystal. That structure has a formation energy of −0.129 eV per atom and 19.1 Å³ per atom, and is listed with 8 atoms in its primitive cell. On its own mesh of k-points, that structure's gap is 2.1 eV in r²SCAN.", "No moments survive from a start with parallel spins.", "The band gap is indirect, from Γ to a point near k = (0.48, 0, 0.15). The least direct gap lies at the zone-boundary point k = (0, 0, 0.5). Here k is in the reciprocal axes of the conventional cell."]}, "run_times": {"relaxation_and_ground_state": ["The learned potential PET-MAD, first guess at the structure, which DFT may not use (8 atoms): 11 s on 4 vCPUs (AMD EPYC).", "r²SCAN single point, 2 runs (8 atoms): 11 s (54 k-points, spin-polarised) and 15 s (224 k-points) on 4 vCPUs (AMD EPYC).", "r²SCAN relaxation (8 atoms, 96 k-points, 7 steps): 46 s on 4 vCPUs (Intel Xeon).", "r²SCAN single point with band energies, 2 runs (8 atoms, 54 k-points): 19 s (bands at 43 k-points) and 37 s (bands at 116 k-points) on 4 vCPUs (Intel Xeon).", "Together these used 9.3 vCPU-minutes."]}}